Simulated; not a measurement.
{"formula": "ScTi3N4", "space_group": "Cmmm", "property": "electron–phonon coupling and superconductivity", "method": {"name": "An attempt at harmonic phonons and their coupling to the electrons by linear response in r²SCAN, without spin–orbit coupling", "program": "dft", "known_error": "In our tests, several metals that have been made had an imaginary phonon in PBEsol, and of the 48 that didn't, three had one in r²SCAN."}, "values": {"electron_phonon_coupling_lambda": null, "superconducting_temperature_K": null}, "structure": {"cell": {"a": 6.077, "b": 8.579, "c": 3.031}, "sites": [["Sc", "2a", 0, 0, 0], ["Ti", "2b", 0.5, 0, 0], ["Ti", "4f", 0.25, 0.25, 0.5], ["N", "4h", 0.2587, 0, 0.5], ["N", "4i", 0, 0.2541, 0]], "relaxed_in": "r²SCAN", "starting_structure": "a calculated one from the Alexandria database"}, "ground_state": {"method": "r²SCAN", "program": "dft", "energy_above_hull_meV_per_atom": 11, "magnetic_order": "none"}, "notes_on_the_results": {"notes": ["No value is given. In r²SCAN it has an imaginary harmonic phonon, of 6.7i meV at q = (0, 0, 0.5) in the reciprocal axes of the cell that is given. The crystal may distort, or be held by its atoms' own motion, or the functional may be wrong. In that phonon, Ti has 99% of the atoms' mean square displacement. That displacement is 53% along b and 47% along a. Of the mean square motion between Ti and its nearest neighbours (N), 34% is along the bonds and the rest across them."]}, "run_times": {"this_property": ["r²SCAN single point, 2 runs (8 atoms): 4 s (120 k-points) and 17 s (1,024 k-points) on 4 vCPUs (Intel Xeon 6975P-C).", "r²SCAN relaxation (8 atoms, 432 k-points, 4 steps): 13 s on 4 vCPUs (Intel Xeon 6975P-C).", "r²SCAN DFPT electron–phonon coupling with its ground state, Boltzmann resistivity and Eliashberg equations, stopped early after an imaginary phonon (8 atoms, 432 k-points, 16-point q-mesh): 2.8 min on 60 vCPUs (Intel Xeon).", "Together these used 2.9 vCPU-hours."]}}